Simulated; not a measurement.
{"material": "amorphous SiO₂/largely crystalline HfO₂ with an oxide layer of 50% Gd and 50% Ta", "family": "dipole layers between amorphous silica and largely crystalline hafnia", "design": {"dopant": "Gd", "codopant": "Ta", "share": 50}, "added_cations_1e14_per_cm2": {"Gd": 3.63, "Ta": 3.63}, "method": "Learned potentials made this structure. NEP89 quenched the two films, and PET-MAD relaxed them, and then, with every mass set to 25 u, melted the middle of the stack at 5000 K, held it at 3200 K for 4.5 ps, cooled it to 1400 K in 9 ps and then to 100 K, and relaxed it. r²SCAN in VASP at 420 eV (PAW, Γ point, dipole correction) then relaxed it for up to 12 steps, towards 0.12 eV/Å. Atoms tagged 0 stayed where the potentials put them, and those tagged 2 moved as one body. A threshold shift is the vacuum step of a blank, which is the same stack with a layer of HfO₂, less this stack's. The learned potential is poor for open 4f shells, so it melted Y in place of Gd, and only the DFT relaxation tells the two apart. There Gd is trivalent, with its 4f electrons held in the core, so their levels are left out of the gap. Our DFT code has no PAW file of Eu, Gd or Yb with 4f in the core, so VASP calculated these cells. The undoped ones are our DFT code's.", "check_against_measurements": "This method missed its check: for six elements, differences between mean shifts were 0.32 V off, where 0.25 was allowed and predicting no change gives 0.44. That supports a large change's direction, and not its size. The other quantities are unchecked. Measured with Gd alone, in other stacks: about −0.35 V from a cap of unknown dose, though +0.11 V without the gate's silicon overlayer (Caraveo-Frescas et al., Applied Physics Letters, 2012).", "limits": "There is no silicon channel, gate metal or fixed charge, and the layer was put at the interface by hand. The potentials have no explicit long-range electrostatics. PET-MAD's energies favour large dipoles more than r²SCAN's do, so it probably exaggerates differences between layers. The slab's free faces can set its gap. The melt's height is fixed by an assumed volume for each oxide, which the added thickness mostly repeats.", "note": "This is one small glass. Its step scatters from glass to glass by 0.6 to 1.2 V, depending on the layer, so only the mean of many is a prediction. A state's shares are of its weight inside VASP's PAW spheres, and another division would give other shares.", "zero_of_the_shifts": "The blank only adds HfO₂ to HfO₂, which should shift nothing, yet its vacuum step lies 0.26 ± 0.05 V from that of the stack with no layer, for an unknown cause. So the zero of these shifts is unsure by about that much, and those from the blank were mostly more negative than the measured ones. This layer's mean shift is negative from the blank and positive from the stack with no layer, so the calculation doesn't show which way it moves a threshold.", "threshold_shift_of_all_cells_V": {"mean": -0.164, "standard_error": 0.07, "cells": 128, "mean_from_the_stack_with_no_layer": 0.1}, "r2SCAN": {"vacuum_step_hafnia_less_silica_eV": -1.622, "slab_gap_eV": 3.982, "highest_filled_state_shares": {"Si": 0.0, "O": 0.92, "Hf": 0.04, "Ta": 0.01, "Gd": 0.03}, "lowest_empty_state_shares": {"Si": 0.0, "O": 0.12, "Hf": 0.04, "Ta": 0.81, "Gd": 0.03}, "threshold_shift_V": -0.231, "largest_force_left_eV_per_angstrom": 0.404, "dopants": {"Gd": {"effective_coordination_number": 5.69, "oxygen_bond_angstrom": 2.315, "share_of_its_oxygens_on_Si": 0.33, "share_of_its_oxygens_on_Hf": 0.58}, "Ta": {"effective_coordination_number": 4.77, "oxygen_bond_angstrom": 1.935, "share_of_its_oxygens_on_Si": 0.25, "share_of_its_oxygens_on_Hf": 0.31}}, "Si_O_Si_bridges": 43, "oxygens_on_one_Si": 10, "O_O_bonds": 0}, "structure_from_the_learned_potentials": {"cell_angstrom": [10.5, 10.5, 29.0], "elements": "Si Si Si O O O O O Si O O O O O O O O O Si O Si O O O Si O O O O O Si O Si O O Si Si O Si Si Si O O O Si O O O Si O O Si O Si Si O O O O O O O O Si O O O Si Si O Si Si Hf O O Hf Hf O Hf O O O O O O Hf O Hf O Hf Hf O O Hf Hf O O O O Hf O O Hf O O O O Hf Hf Hf O Hf O O O O O Hf O O O O O Hf O Hf Hf O Hf O O O Hf O Hf O O O O O Hf O O O O O Ta O O Gd O Gd Ta O Gd O O O O O O O O Ta O O Ta Gd", "tags": "101000110010010110110100101010110101100011110110011011010001100101011000122122212221121222221212122211121121112211112121112121221111222221211121111111111111111111111111", "positions_angstrom": [[5.557, 9.493, 10.679], [5.356, 6.507, 5.672], [5.473, 1.666, 9.01], [4.18, 5.397, 5.512], [1.628, 4.806, 5.44], [1.114, 8.47, 7.606], [3.393, 4.061, 11.78], [6.191, 3.995, 11.522], [8.049, 5.33, 5.884], [6.78, 2.412, 8.337], [1.542, 9.938, 12.384], [6.089, 2.103, 5.82], [2.906, 4.525, 7.736], [1.799, 5.264, 13.471], [0.042, 10.028, 5.808], [8.424, 3.058, 14.0], [4.644, 2.594, 10.012], [6.75, 5.894, 5.079], [3.082, 5.567, 8.948], [6.853, 9.36, 11.686], [1.043, 8.726, 6.014], [5.41, 8.232, 9.624], [2.514, 9.02, 5.455], [9.442, 9.755, 8.14], [0.101, 1.96, 9.284], [4.476, 9.098, 7.359], [4.185, 9.657, 11.569], [7.927, 3.803, 6.393], [1.784, 2.628, 13.176], [8.487, 1.21, 6.59], [0.531, 4.594, 9.975], [0.986, 3.312, 9.147], [0.017, 8.71, 8.764], [0.529, 4.177, 11.542], [3.513, 2.834, 5.799], [1.918, 4.027, 12.436], [0.406, 10.234, 11.287], [0.571, 7.324, 5.354], [4.574, 1.642, 6.172], [4.758, 7.742, 8.192], [1.5, 5.209, 15.066], [0.816, 1.03, 10.42], [5.869, 0.32, 9.8], [7.244, 1.205, 12.931], [0.358, 5.767, 5.793], [9.16, 2.296, 9.929], [0.578, 9.032, 10.217], [5.62, 6.753, 7.255], [9.351, 6.058, 8.319], [1.705, 5.69, 9.81], [9.472, 5.02, 9.594], [4.083, 9.208, 5.778], [4.414, 5.202, 9.8], [3.262, 7.508, 14.932], [9.804, 0.37, 7.012], [9.571, 7.444, 9.046], [4.896, 7.964, 5.053], [0.142, 5.61, 7.414], [4.504, 1.344, 7.776], [9.398, 10.306, 11.956], [1.891, 6.758, 15.499], [0.369, 1.413, 7.716], [4.37, 0.25, 5.354], [4.734, 3.979, 10.849], [9.456, 5.36, 5.058], [3.119, 8.191, 13.477], [3.315, 7.041, 8.359], [3.098, 9.677, 12.794], [7.886, 10.225, 12.622], [8.207, 6.273, 7.205], [3.06, 4.377, 6.112], [7.349, 2.369, 6.801], [4.871, 10.036, 19.864], [10.052, 5.127, 23.89], [6.555, 7.934, 23.946], [8.319, 10.024, 19.79], [1.305, 9.085, 23.515], [10.054, 10.377, 23.892], [8.302, 3.835, 23.52], [3.077, 3.677, 19.947], [1.304, 7.615, 22.124], [1.302, 5.091, 21.932], [3.052, 5.128, 23.886], [1.248, 3.324, 18.27], [3.413, 0.916, 16.734], [3.054, 1.252, 22.416], [1.151, 0.8, 18.289], [8.305, 9.084, 23.519], [6.55, 2.685, 23.947], [6.552, 1.248, 22.421], [1.303, 3.835, 23.514], [8.301, 2.364, 22.133], [8.443, 0.909, 18.376], [3.054, 6.502, 22.416], [8.319, 4.865, 19.791], [4.812, 10.341, 21.934], [4.677, 8.65, 18.288], [3.054, 7.938, 23.942], [4.809, 5.092, 21.934], [4.804, 3.835, 23.517], [1.069, 1.398, 15.52], [8.139, 8.692, 17.995], [1.292, 9.992, 19.85], [8.304, 7.614, 22.13], [6.294, 8.569, 16.371], [4.775, 3.216, 18.054], [8.302, 5.088, 21.936], [6.525, 7.463, 18.535], [3.046, 7.429, 18.722], [2.926, 2.209, 18.431], [4.806, 7.616, 22.128], [10.051, 1.249, 22.419], [6.584, 8.876, 20.023], [1.525, 8.704, 18.202], [8.275, 6.81, 15.331], [6.466, 6.23, 20.239], [8.303, 10.339, 21.937], [6.751, 2.194, 18.474], [6.553, 5.125, 23.893], [10.091, 0.955, 20.337], [3.064, 8.906, 20.19], [3.372, 8.811, 15.977], [1.302, 10.341, 21.932], [10.05, 2.233, 18.748], [10.056, 7.937, 23.942], [2.726, 2.017, 14.759], [4.807, 9.085, 23.517], [1.301, 2.364, 22.125], [1.294, 4.803, 19.816], [6.546, 3.688, 19.92], [6.542, 0.975, 20.264], [10.039, 6.17, 20.213], [6.555, 6.499, 22.42], [4.804, 2.366, 22.127], [10.053, 6.5, 22.418], [6.554, 10.375, 23.895], [3.055, 10.378, 23.885], [4.781, 6.041, 18.148], [3.051, 2.688, 23.94], [3.375, 0.292, 13.928], [4.818, 4.742, 19.79], [3.191, 0.963, 20.026], [10.054, 2.687, 23.944], [3.124, 6.194, 20.303], [5.825, 0.395, 15.161], [4.83, 2.83, 14.691], [4.911, 10.035, 16.47], [1.472, 6.117, 18.311], [8.108, 6.158, 18.25], [4.794, 4.683, 16.077], [8.443, 3.427, 18.288], [1.365, 10.036, 16.357], [6.655, 2.273, 14.673], [2.558, 4.097, 15.688], [10.079, 7.414, 18.294], [10.408, 4.926, 15.327], [4.467, 6.502, 15.092], [9.969, 8.861, 16.239], [7.069, 2.146, 16.425], [8.622, 5.329, 12.83], [6.808, 4.44, 15.203], [10.042, 8.951, 19.894], [5.528, 0.46, 18.062], [8.171, 8.572, 15.752], [8.068, 9.458, 14.092], [10.073, 3.666, 20.164], [8.593, 4.932, 14.566], [8.248, 3.348, 11.647]]}, "structure_after_r2SCAN": {"cell_angstrom": [10.5, 10.5, 29.0], "elements": "Si Si Si O O O O O Si O O O O O O O O O Si O Si O O O Si O O O O O Si O Si O O Si Si O Si Si Si O O O Si O O O Si O O Si O Si Si O O O O O O O O Si O O O Si Si O Si Si Hf O O Hf Hf O Hf O O O O O O Hf O Hf O Hf Hf O O Hf Hf O O O O Hf O O Hf O O O O Hf Hf Hf O Hf O O O O O Hf O O O O O Hf O Hf Hf O Hf O O O Hf O Hf O O O O O Hf O O O O O Ta O O Gd O Gd Ta O Gd O O O O O O O O Ta O O Ta Gd", "tags": "101000110010010110110100101010110101100011110110011011010001100101011000122122212221121222221212122211121121112211112121112121221111222221211121111111111111111111111111", "positions_angstrom": [[5.68, 9.462, 10.647], [5.356, 6.507, 5.672], [5.496, 1.633, 9.001], [4.18, 5.397, 5.512], [1.628, 4.806, 5.44], [1.114, 8.47, 7.606], [3.51, 4.038, 11.762], [6.312, 4.026, 11.428], [8.049, 5.33, 5.884], [6.78, 2.412, 8.337], [1.704, 9.88, 12.292], [6.089, 2.103, 5.82], [2.906, 4.525, 7.736], [1.874, 5.172, 13.399], [0.042, 10.028, 5.808], [8.771, 2.913, 13.846], [4.705, 2.544, 10.046], [6.75, 5.894, 5.079], [3.116, 5.56, 8.945], [7.021, 9.294, 11.587], [1.043, 8.726, 6.014], [5.437, 8.202, 9.618], [2.514, 9.02, 5.455], [9.442, 9.755, 8.14], [0.198, 1.956, 9.257], [4.476, 9.098, 7.359], [4.365, 9.679, 11.608], [7.927, 3.803, 6.393], [1.999, 2.519, 13.174], [8.487, 1.21, 6.59], [0.599, 4.573, 9.964], [1.041, 3.324, 9.085], [0.017, 8.71, 8.764], [0.641, 4.028, 11.502], [3.513, 2.834, 5.799], [2.035, 3.913, 12.393], [0.58, 10.222, 11.204], [0.571, 7.324, 5.354], [4.574, 1.642, 6.172], [4.758, 7.742, 8.192], [1.814, 5.103, 15.011], [0.972, 1.043, 10.37], [5.94, 0.276, 9.744], [7.481, 1.12, 12.79], [0.358, 5.767, 5.793], [9.24, 2.242, 9.864], [0.713, 9.016, 10.151], [5.62, 6.753, 7.255], [9.351, 6.058, 8.319], [1.759, 5.68, 9.84], [9.525, 5.012, 9.613], [4.083, 9.208, 5.778], [4.472, 5.172, 9.749], [3.664, 7.308, 14.734], [9.804, 0.37, 7.012], [9.572, 7.442, 9.063], [4.896, 7.964, 5.053], [0.142, 5.61, 7.414], [4.504, 1.344, 7.776], [9.572, 10.28, 11.812], [2.318, 6.618, 15.443], [0.369, 1.413, 7.716], [4.37, 0.25, 5.354], [4.83, 3.97, 10.809], [9.456, 5.36, 5.058], [3.256, 8.046, 13.349], [3.315, 7.041, 8.359], [3.223, 9.576, 12.76], [8.102, 10.122, 12.502], [8.207, 6.273, 7.205], [3.06, 4.377, 6.112], [7.349, 2.369, 6.801], [5.535, 9.61, 19.659], [10.744, 4.666, 23.657], [7.247, 7.473, 23.712], [8.982, 9.62, 19.557], [1.997, 8.624, 23.281], [10.746, 9.916, 23.658], [8.995, 3.374, 23.286], [3.753, 3.276, 19.833], [1.996, 7.154, 21.891], [1.994, 4.63, 21.699], [3.744, 4.667, 23.652], [1.977, 2.914, 18.11], [3.938, 0.753, 16.544], [3.746, 0.791, 22.182], [1.858, 0.395, 18.161], [8.998, 8.623, 23.286], [7.243, 2.224, 23.713], [7.245, 0.787, 22.188], [1.995, 3.374, 23.281], [8.993, 1.903, 21.899], [9.09, 0.502, 18.133], [3.746, 6.041, 22.183], [9.019, 4.425, 19.562], [5.504, 9.88, 21.7], [5.352, 8.234, 18.13], [3.747, 7.477, 23.708], [5.501, 4.631, 21.701], [5.496, 3.374, 23.283], [1.417, 1.356, 15.723], [8.7, 8.302, 17.744], [1.918, 9.54, 19.634], [8.996, 7.154, 21.897], [6.822, 8.539, 16.11], [5.397, 2.891, 17.924], [8.995, 4.627, 21.702], [7.175, 7.039, 18.395], [3.704, 7.064, 18.541], [3.626, 1.802, 18.356], [5.498, 7.155, 21.894], [10.743, 0.788, 22.185], [7.262, 8.466, 19.836], [2.194, 8.327, 17.947], [8.656, 6.613, 15.243], [7.132, 5.811, 20.038], [8.995, 9.878, 21.703], [7.412, 1.807, 18.277], [7.245, 4.664, 23.66], [10.734, 0.522, 20.094], [3.7, 8.49, 19.988], [3.971, 8.553, 15.803], [1.994, 9.88, 21.699], [10.743, 1.81, 18.475], [10.749, 7.476, 23.709], [2.972, 1.949, 14.76], [5.499, 8.624, 23.283], [1.993, 1.903, 21.892], [1.968, 4.389, 19.599], [7.23, 3.29, 19.698], [7.241, 0.546, 20.033], [10.736, 5.727, 19.968], [7.247, 6.038, 22.186], [5.496, 1.905, 21.893], [10.745, 6.039, 22.184], [7.246, 9.914, 23.662], [3.747, 9.917, 23.651], [5.439, 5.69, 17.962], [3.744, 2.227, 23.707], [3.37, 0.074, 14.031], [5.486, 4.324, 19.58], [3.881, 0.532, 19.908], [10.746, 2.226, 23.71], [3.814, 5.784, 20.087], [6.109, 0.228, 14.811], [5.147, 2.642, 14.598], [5.418, 9.847, 16.24], [2.189, 5.702, 18.098], [8.755, 5.748, 18.071], [5.156, 4.523, 15.932], [9.113, 3.003, 18.053], [1.933, 9.785, 16.091], [6.987, 2.086, 14.528], [2.904, 3.976, 15.505], [10.747, 6.984, 17.938], [10.756, 4.836, 15.428], [4.851, 6.272, 14.728], [10.517, 8.665, 15.998], [7.57, 1.744, 16.221], [8.931, 5.266, 12.826], [7.192, 4.202, 15.17], [10.672, 8.518, 19.583], [6.014, 0.174, 17.912], [8.686, 8.4, 15.578], [8.417, 9.332, 13.923], [10.75, 3.227, 19.9], [8.967, 4.741, 14.529], [8.41, 3.393, 11.528]]}, "run_times": ["melt and quench of 2 cells with the learned potential PET-MAD, 64 runs (168 atoms): 2,312 to 5,656 s each on 4 vCPUs (AMD EPYC, Intel Xeon).", "r²SCAN relaxation in VASP, 128 runs (168 atoms): 1,260 to 5,704 s each on 16 vCPUs (AMD EPYC, Intel Xeon).", "HSE06 single point in VASP, 4 runs (168 atoms): 2,047 to 4,325 s each on 16 vCPUs (AMD EPYC)."]}